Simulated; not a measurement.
{"formula": "Sr4CaO5", "space_group": "I4/m", "property": "point defect", "of": {"defect": "Pm on Ca's site"}, "method": {"name": "r²SCAN supercell at one k-point, searched from several starting structures in PBEsol, relaxed in VASP, given its energies by single points in our DFT code, corrected for its size, and set against HSE06's band edges, with the 4f electrons of Pm held in the core, as many as Pm³⁺ has", "program": "VASP 6.6.1 for the supercells' structures, with our DFT code for their energies, our DFT code for the band edges and the permittivity, and pydefect 0.10.1 for the correction", "known_error": "This sort of defect wasn't checked systematically, but donors' levels deeper than 0.1 eV were 0.4 eV from measured ones on average, and anion vacancies' 0.6 eV; any level at which the 4f shell of Pm gains or loses an electron is missing, and so is any charge that needs one; formation energies were 0.5 eV off for Schottky and Frenkel pairs, nearly all in halides, and a like calculation of neutral oxygen vacancies was 0.8 eV off. All those tests but the oxygen vacancies' had VASP's energies for the supercells, and not our DFT code's. The cells weren't relaxed again in our DFT code, which would usually change the energies only slightly."}, "notes": ["Charges from +1 to −1 were calculated, in a supercell of 50 atoms whose images lie 9.5 Å apart. There, at one mean-value k-point, away from Γ, VASP relaxed ten defect structures with PBEsol, and then, with r²SCAN, the best at each charge that the defect held. A relaxation stops, often at its first step in the second functional, once it is predicted to gain under 4 meV more in the first or 8 meV in the second, and that gain is counted. One that runs out of steps may have up to 50 meV left. The size correction (after Kumagai and Oba) uses a static permittivity of 18 to 23 by axis.", "The remaining notes are on the crystal's structure and ground state.", "The gap in r²SCAN is typically 20 to 30% too narrow, by our tests."], "caution": "Some of these results are doubtful; see the notes after them.", "values": {"host_band_gap_eV": 4.89, "stable_charges": [1, 0], "further_charges_may_be_stable": true, "transition_levels": [{"charges": "+1/0", "above_valence_band_eV": 4.87, "below_conduction_band_eV": 0.02, "kind": "shallow donor"}], "formation_energy_with_fermi_level_at_valence_band_top_eV": {"+1": -4.24, "0": 0.63}, "formation_energy_with_fermi_level_in_mid_gap_eV": -1.79, "growth_for_these_energies": {"favours_the_defect": "most", "chemical_potentials_from_elements_at_0_K_eV": {"Pm": -0.26, "Ca": -0.49}, "in_equilibrium_with": ["the phases into which the crystal would decompose, in its place", "elemental Sr", "solid CaO from the Materials Project", "solid SrO from the Materials Project", "solid Pm₂O₃ from the Materials Project"]}}, "structure": {"cell": {"a": 8.044, "c": 5.101}, "sites": [["Sr", "8h", 0.2021, 0.3995, 0], ["Ca", "2a", 0, 0, 0], ["O", "2b", 0, 0, 0.5], ["O", "8h", 0.0952, 0.7102, 0]], "relaxed_in": "r²SCAN", "starting_structure": "a calculated one from the Alexandria database"}, "ground_state": {"method": "r²SCAN", "program": "our DFT code", "energy_above_hull_meV_per_atom": 20, "magnetic_order": "none"}, "notes_on_the_results": {"notes": ["Aligned by the mean electrostatic potential, HSE06's valence-band top lies 0.74 eV below r²SCAN's, and its conduction-band bottom 0.32 eV above r²SCAN's, whose gap is 3.83 eV with the supercell's settings. Unless it is said below, a deep level stays put while those edges move, so its depth changes by that edge's shift.", "The formation energies and levels are from single points in our DFT code with r²SCAN, at the same k-point, on the structures that VASP relaxed: the perfect cell's and the defect's at a charge of +1. The elements' energies are our DFT code's too, as the chemical potentials are. The structures, the spins, the orbitals that decide which states count and the band masses are VASP's. So are r²SCAN's own gap and band edges above. Our DFT code holds the 4f electrons of Pm in the core too, with an f projector that was set by agreement with VASP.", "The level (+1/0) is shallow: no deeper state of its electron was found by a search that began in PBEsol, and a hydrogen-like model with a calculated band mass of 0.53 free-electron masses binds it by roughly 0.02 eV.", "At a charge of +1, it has 6 O at 2.40 Å, where Ca had 6 O at 2.45 to 2.55 Å.", "These energies put the crystal 20 meV per atom above its competing phases of other formulas, which is within the functional's error, so it is taken as level with them, which narrows the chemical potentials' range or fixes them.", "The 4f electrons of Pm are held in the core, so any band edge, level or trapping that they would bring is left out. At a charge of −1 the extra electrons spread widely from each of the search's usual starting structures that settled in PBEsol, whose conduction band lies too low. So four distorted starting structures were relaxed again at a k-point where that band lies 0.66 eV higher. None gave a settled structure with those electrons localised in the gap. A DX centre isn't ruled out.", "O₂ is taken as no richer than at 1000 K and 1 bar, and all else is at 0 K. With the Fermi level less than 4.24 eV above the valence-band top its energy is below zero, so it would form until it had pushed the Fermi level back.", "Only the nearest neighbours are listed, so longer bonds may be left out. HSE06 often makes so wide a gap too narrow, by a few tenths of an eV or, in the widest, by over 2 eV, so levels may lie further from one edge or both than is given, and one just inside the true gap may be missed. The edges' error also passes into the formation energies of charged states, and of those with a shallow or localised carrier."]}, "run_times": {"this_property": ["Our DFT code, r²SCAN single point, 2 runs: 6 s (10 atoms, 48 k-points) and 12 s (50 atoms, 1 k-point) on 4 vCPUs.", "Our DFT code, r²SCAN single point (50 atoms, 1 k-point, charged cell): 8 s on 16 vCPUs (Intel Xeon).", "Our DFT code, HSE06 single point with band energies (10 atoms, 45 k-points, bands at 2 k-points): 27 s on 16 vCPUs (AMD EPYC).", "Our DFT code, r²SCAN single point with band energies (10 atoms, 6×6×6 k-mesh, bands at 4 k-points): 10 s on 4 vCPUs (AMD EPYC).", "Our DFT code, r²SCAN DFPT Γ-point phonons, permittivity and Born charges with their ground state (10 atoms, 48 k-points, further k-points of its own for the field's response): 15 s on 16 vCPUs (AMD EPYC).", "pydefect, finite-size charge corrections, 9 runs: 2 to 3 s each on 4 vCPUs (AMD EPYC), summing to 21 s.", "Its runs, timed or not, include those on the perfect crystal, and any on an element, but not those behind its hull of competing phases."]}}